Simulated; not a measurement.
{"material": "Zr₂Rh on SiGe(110)", "family": "metallic compounds on silicon and germanium", "design": {"semiconductor": "SiGe", "face": "(110)", "contact": "Zr2Rh"}, "name": "Zr₂Rh on SiGe(110)", "semiconductor": "SiGe", "semiconductor_face": "(110)", "contact": "Zr2Rh", "contact_structure": "relaxed from COD 1524522", "contact_space_group": "I4/mcm", "spin": "none, so any magnetic order is left out", "terminating_element": null, "segregated_element": null, "method": "Periodic cells of alternating semiconductor and contact, each with two interfaces and its own orientation of the contact, which takes the strain. The learned potential PET-MAD chose each cell's endings and arrangement. Our DFT code then relaxed all but the semiconductor's middle in r²SCAN (PAW, 480 eV). A barrier joins r²SCAN's Fermi level to the bulk's HSE06 band edges through the electrostatic potential in that middle, with spin–orbit coupling in the valence edge. It and the interface energy are means of the cell's two interfaces. The interface energy is against the bulk semiconductor and the strained contact, whose strain energy is the learned potential's, at the chemical potentials given, which are in the middle of any range that is left free, and against the pure element for any added atoms. That with no reservoir has each cell at the potentials that favour it least, of those that the two crystals allow. A relaxation has settled once its forces are under 0.12 eV/Å and the next step promises under 0.03 eV, or once they are under 0.35 eV/Å and two steps have gained under 0.03 eV.", "check_against_measurements": {"summary": "This method failed its comparison with measurements on such contacts. Against published barriers of 12 compound contacts on Si and Ge, half of them sputtered nitrides and most with one reading, it was 0.30 eV off (root mean square). The difference between two contacts was 0.36 eV off, which is worse than the 0.26 eV of predicting none, and had the right sign in only 7 of 18 pairs that differ by 0.2 eV or more. Three of the nitrides, including the worst miss, had an amorphous layer at the interface, which the calculation lacks, but it fails without them too. SiGe and interface energies are unchecked. So these values are this method's, and aren't known to be a real contact's.", "properties": {}}, "notes": ["every interface is clean and at 0 K; the search lets the outer 3 to 4 Å of each crystal mix, which for a reactive metal can take up most or all of the contact, as that may be only 11 Å thick", "the search is short and can miss the lowest arrangement, and the barriers have no image lowering or band bending", "the k-mesh is shifted to leave out the zone's centre, so states at a band's very edge aren't sampled; a negative barrier means that the Fermi level lies in the band, and its size is rough", "VASP supplied the band edges' small steps from the k-mesh to the true extrema, and the spin–orbit shift", "SiGe is an ordered crystal, which stands for the alloy with equal parts"], "caution": "Some of these results are doubtful; see the notes after them.", "electron_barrier_eV": 0.75, "hole_barrier_eV": 0.28, "hse06_band_gap_eV": 1.03, "interface_energy_J_per_m2": -0.52, "interface_energy_with_no_reservoir_J_per_m2": -0.3, "values_are": "means over the cells", "cells_without_a_result": 0, "barrier_standard_error_eV": 0.1, "barrier_standard_error_is": "from the 0.14 eV by which such a contact's cells usually scatter", "chemical_potentials_against_the_elements_eV": {"Si": 0.01, "Ge": 0.01, "Zr": -0.44, "Rh": -0.9}, "cells": [{"contact_face": "(110)", "contact_strains_percent": [5.3, -0.7], "area_angstrom2": 108.7, "formula": "Ge65Rh24Si63Zr59", "electron_barrier_eV": 0.67, "hole_barrier_eV": 0.36, "interface_energy_J_per_m2": -0.63, "depth_of_the_deepest_atom_whose_bonding_differs_from_the_bulks_angstrom": 4.1, "k_mesh": [6, 2, 1], "largest_force_eV_per_angstrom": 0.093, "relaxation_settled": true, "thickest_mixed_layer_angstrom": 4.2, "contact_atoms": 83, "contact_atoms_over_3.6_angstrom_from_the_semiconductors": 32, "structure_from_the_learned_potential": {"lattice_angstrom": [[0.0, 5.545, 0.0], [-19.603, 0.0, 0.0], [2.193, 1.54, 39.329]], "species": ["Zr", "Zr", "Zr", "Zr", "Rh", "Rh", "Rh", "Rh", "Rh", "Rh", "Rh", "Rh", "Zr", "Zr", "Zr", "Zr", "Si", "Si", "Si", "Ge", "Si", "Ge", "Zr", "Zr", "Ge", "Zr", "Si", "Ge", "Zr", "Si", "Zr", "Ge", "Si", "Zr", "Zr", "Zr", "Si", "Ge", "Si", "Ge", "Ge", "Si", "Zr", "Ge", "Si", "Ge", "Ge", "Si", "Si", "Ge", "Si", "Si", "Ge", "Ge", "Ge", "Si", "Si", "Si", "Si", "Si", "Ge", "Ge", "Ge", "Ge", "Ge", "Si", "Si", "Si", "Si", "Si", "Ge", "Ge", "Ge", "Ge", "Ge", "Si", "Si", "Si", "Si", "Si", "Ge", "Ge", "Ge", "Ge", "Ge", "Si", "Si", "Si", "Si", "Si", "Ge", "Ge", "Ge", "Ge", "Ge", "Si", "Si", "Si", "Si", "Si", "Ge", "Ge", "Ge", "Ge", "Ge", "Si", "Si", "Si", "Si", "Si", "Ge", "Ge", "Ge", "Ge", "Ge", "Si", "Si", "Si", "Si", "Si", "Ge", "Ge", "Ge", "Ge", "Ge", "Ge", "Ge", "Ge", "Ge", "Ge", "Si", "Si", "Si", "Si", "Si", "Ge", "Ge", "Zr", "Si", "Si", "Zr", "Ge", "Si", "Si", "Ge", "Ge", "Zr", "Si", "Zr", "Zr", "Si", "Zr", "Zr", "Si", "Zr", "Ge", "Zr", "Ge", "Zr", "Ge", "Ge", "Ge", "Si", "Zr", "Zr", "Zr", "Zr", "Rh", "Rh", "Rh", "Rh", "Rh", "Rh", "Rh", "Rh", "Zr", "Zr", "Zr", "Zr", "Zr", "Zr", "Zr", "Zr", "Zr", "Zr", "Zr", "Zr", "Zr", "Zr", "Zr", "Zr", "Rh", "Rh", "Rh", "Rh", "Rh", "Rh", "Rh", "Rh", "Zr", "Zr", "Zr", "Zr", "Zr", "Zr", "Zr", "Zr", "Zr", "Zr", "Zr", "Zr"], "cartesian_positions_angstrom": [[-1.341, 3.708, -16.168], [-6.199, 0.875, -16.116], [-11.133, 3.392, -16.006], [-16.082, 0.858, -15.964], [-6.267, 3.475, -15.349], [-18.363, 5.105, -15.355], [-3.836, 2.201, -15.331], [-16.06, 3.639, -15.181], [-11.239, 0.556, -15.073], [-8.744, 4.804, -15.09], [-1.317, 0.957, -15.166], [-13.613, 2.093, -14.814], [-13.684, 4.851, -14.653], [-18.544, 2.315, -14.408], [-8.724, 1.974, -14.157], [-3.78, 4.997, -14.319], [-6.78, 5.22, -13.864], [-0.439, 4.843, -13.786], [-11.584, 2.219, -13.487], [-2.068, 2.801, -13.576], [-15.594, 1.964, -13.43], [-10.467, 4.467, -13.33], [-5.741, 2.089, -12.936], [-17.059, 5.259, -12.673], [-13.569, 3.332, -12.319], [-13.29, 0.505, -11.877], [-5.374, 4.841, -12.049], [-17.726, 2.607, -11.811], [-8.215, 4.933, -11.632], [-8.211, 2.206, -11.45], [-0.645, 1.087, -11.749], [-3.49, 0.908, -11.859], [-0.312, 3.831, -11.617], [-10.904, 2.844, -10.939], [-3.138, 3.601, -10.919], [-15.376, 2.698, -10.404], [-11.004, -0.056, -10.211], [-6.158, 3.286, -10.317], [-15.731, -0.049, -10.119], [-18.002, 1.027, -9.837], [-8.86, 0.968, -9.367], [-1.0, 5.042, -9.672], [-5.681, 0.532, -9.672], [-13.443, 0.807, -9.229], [-2.151, 2.843, -7.813], [-2.799, 1.083, -9.385], [-11.59, 4.242, -8.06], [-17.641, 2.681, -8.015], [-13.608, 2.834, -7.954], [-15.673, 4.205, -7.957], [-9.572, 2.8, -7.95], [-5.91, 2.589, -7.762], [-19.656, 4.024, -7.771], [-7.648, 4.284, -7.822], [-4.138, 4.214, -7.888], [-11.705, -0.002, -5.961], [-7.866, 0.006, -5.823], [-3.948, -0.035, -5.873], [-0.02, 0.005, -5.902], [-15.649, 0.014, -5.939], [-13.673, 1.437, -5.934], [-9.774, 1.443, -5.915], [-5.898, 1.318, -5.77], [-2.028, 1.378, -5.879], [-17.631, 1.393, -5.941], [-9.802, 2.772, -3.921], [-5.881, 2.772, -3.921], [-1.96, 2.772, -3.921], [-17.643, 2.772, -3.921], [-13.722, 2.772, -3.921], [-11.762, 4.158, -3.921], [-7.841, 4.158, -3.921], [-3.921, 4.158, -3.921], [0.0, 4.158, -3.921], [-15.682, 4.158, -3.921], [-7.841, 0.0, -1.96], [-3.921, 0.0, -1.96], [0.0, 0.0, -1.96], [-15.682, 0.0, -1.96], [-11.762, 0.0, -1.96], [-9.802, 1.386, -1.96], [-5.881, 1.386, -1.96], [-1.96, 1.386, -1.96], [-17.643, 1.386, -1.96], [-13.722, 1.386, -1.96], [-5.881, 2.772, 0.0], [-1.96, 2.772, 0.0], [-17.643, 2.772, 0.0], [-13.722, 2.772, 0.0], [-9.802, 2.772, 0.0], [-7.841, 4.158, 0.0], [-3.921, 4.158, 0.0], [0.0, 4.158, 0.0], [-15.682, 4.158, 0.0], [-11.762, 4.158, 0.0], [-3.921, 0.0, 1.96], [0.0, 0.0, 1.96], [-15.682, 0.0, 1.96], [-11.762, 0.0, 1.96], [-7.841, 0.0, 1.96], [-5.881, 1.386, 1.96], [-1.96, 1.386, 1.96], [-17.643, 1.386, 1.96], [-13.722, 1.386, 1.96], [-9.802, 1.386, 1.96], [-1.96, 2.772, 3.921], [-17.643, 2.772, 3.921], [-13.722, 2.772, 3.921], [-9.802, 2.772, 3.921], [-5.881, 2.772, 3.921], [-3.921, 4.158, 3.921], [0.0, 4.158, 3.921], [-15.682, 4.158, 3.921], [-11.762, 4.158, 3.921], [-7.841, 4.158, 3.921], [-0.024, -0.041, 5.929], [-15.727, -0.022, 5.911], [-11.748, 0.098, 5.766], [-7.833, 0.037, 5.862], [-3.892, -0.025, 5.909], [-1.949, 1.381, 5.896], [-17.689, 1.38, 5.935], [-13.77, 1.375, 5.839], [-9.78, 1.455, 5.957], [-5.836, 1.388, 5.886], [-11.857, 4.262, 7.643], [-3.796, 4.203, 7.945], [-15.763, 4.133, 7.873], [-7.813, 4.139, 7.778], [-19.694, 4.148, 7.927], [-13.724, 2.753, 7.83], [-17.689, 2.703, 7.979], [-5.755, 2.849, 7.828], [-1.986, 2.568, 8.011], [-9.786, 2.759, 8.06], [-13.012, 0.543, 8.999], [-5.408, 1.33, 9.651], [-2.512, 5.949, 9.73], [-15.783, 5.112, 10.089], [-7.345, 5.495, 9.696], [-11.615, 3.013, 10.112], [-17.241, 1.566, 10.129], [-11.048, 5.738, 10.545], [-14.25, 3.018, 10.363], [-9.053, 1.614, 10.498], [-19.465, 5.786, 10.584], [-19.686, 3.009, 10.444], [-2.708, 3.154, 10.766], [-5.202, 4.062, 11.04], [-8.879, 4.232, 11.477], [-4.115, 1.254, 11.716], [-13.615, 5.886, 11.594], [-6.951, 1.176, 12.314], [-13.23, 3.034, 12.527], [-2.042, 5.104, 12.761], [-18.426, 4.582, 12.636], [-16.015, 3.069, 12.273], [-11.299, 4.643, 12.857], [-10.722, 1.822, 12.98], [-16.139, 5.836, 12.942], [-1.572, 2.331, 13.018], [-6.921, 3.722, 13.349], [-4.895, 5.268, 13.448], [-4.145, 2.549, 14.099], [-18.601, 1.937, 13.812], [-8.977, 5.104, 14.569], [-13.771, 5.048, 14.478], [-13.725, 2.186, 14.676], [-8.77, 2.279, 14.859], [-6.346, 0.902, 15.096], [-18.83, 5.085, 15.06], [-1.54, 3.623, 15.204], [-11.334, 3.752, 15.244], [-3.755, 5.264, 15.428], [-16.354, 1.233, 15.217], [-1.439, 0.968, 15.681], [-16.465, 3.924, 15.563], [-6.403, 3.736, 16.047], [-11.391, 1.086, 15.975], [-14.678, 0.983, 17.291], [-9.74, 3.732, 17.389], [-4.97, 0.916, 17.458], [-19.535, 3.693, 17.318], [-13.06, 3.73, 17.316], [-8.172, 0.962, 17.386], [-3.212, 3.585, 17.374], [-17.947, 0.904, 17.319], [-11.432, 0.926, 18.925], [-6.588, 3.704, 19.003], [-1.63, 0.902, 18.842], [-16.295, 3.715, 18.735], [-11.459, 3.674, 19.627], [-6.542, 0.932, 19.743], [-1.622, 3.686, 19.587], [-16.302, 0.956, 19.568], [-13.879, 5.107, 19.613], [-8.995, 2.308, 19.718], [-4.093, 5.031, 19.694], [-18.78, 2.293, 19.612], [-13.891, 2.357, 20.249], [-9.038, 5.08, 20.338], [-4.066, 2.262, 20.228], [-18.734, 5.095, 20.171], [-12.221, 5.07, 21.883], [-7.399, 2.256, 22.02], [-2.406, 5.187, 21.864], [-17.14, 2.457, 21.806], [-10.633, 2.291, 21.922], [-5.78, 5.025, 21.955], [-0.769, 2.377, 21.878], [-15.48, 5.142, 21.84]]}, "structure_relaxed_in_r2scan": {"lattice_angstrom": [[0.0, 5.545, 0.0], [-19.603, 0.0, 0.0], [2.176, 1.536, 39.258]], "species": ["Zr", "Zr", "Zr", "Zr", "Rh", "Rh", "Rh", "Rh", "Rh", "Rh", "Rh", "Rh", "Zr", "Zr", "Zr", "Zr", "Si", "Si", "Si", "Ge", "Si", "Ge", "Zr", "Zr", "Ge", "Zr", "Si", "Ge", "Zr", "Si", "Zr", "Ge", "Si", "Zr", "Zr", "Zr", "Si", "Ge", "Si", "Ge", "Ge", "Si", "Zr", "Ge", "Si", "Ge", "Ge", "Si", "Si", "Ge", "Si", "Si", "Ge", "Ge", "Ge", "Si", "Si", "Si", "Si", "Si", "Ge", "Ge", "Ge", "Ge", "Ge", "Si", "Si", "Si", "Si", "Si", "Ge", "Ge", "Ge", "Ge", "Ge", "Si", "Si", "Si", "Si", "Si", "Ge", "Ge", "Ge", "Ge", "Ge", "Si", "Si", "Si", "Si", "Si", "Ge", "Ge", "Ge", "Ge", "Ge", "Si", "Si", "Si", "Si", "Si", "Ge", "Ge", "Ge", "Ge", "Ge", "Si", "Si", "Si", "Si", "Si", "Ge", "Ge", "Ge", "Ge", "Ge", "Si", "Si", "Si", "Si", "Si", "Ge", "Ge", "Ge", "Ge", "Ge", "Ge", "Ge", "Ge", "Ge", "Ge", "Si", "Si", "Si", "Si", "Si", "Ge", "Ge", "Zr", "Si", "Si", "Zr", "Ge", "Si", "Si", "Ge", "Ge", "Zr", "Si", "Zr", "Zr", "Si", "Zr", "Zr", "Si", "Zr", "Ge", "Zr", "Ge", "Zr", "Ge", "Ge", "Ge", "Si", "Zr", "Zr", "Zr", "Zr", "Rh", "Rh", "Rh", "Rh", "Rh", "Rh", "Rh", "Rh", "Zr", "Zr", "Zr", "Zr", "Zr", "Zr", "Zr", "Zr", "Zr", "Zr", "Zr", "Zr", "Zr", "Zr", "Zr", "Zr", "Rh", "Rh", "Rh", "Rh", "Rh", "Rh", "Rh", "Rh", "Zr", "Zr", "Zr", "Zr", "Zr", "Zr", "Zr", "Zr", "Zr", "Zr", "Zr", "Zr"], "cartesian_positions_angstrom": [[-1.295, 3.816, -16.151], [-6.112, 0.945, -16.065], [-11.114, 3.35, -16.12], [-16.044, 0.865, -16.076], [-6.234, 3.522, -15.382], [-18.31, 5.124, -15.355], [-3.767, 2.267, -15.277], [-15.993, 3.652, -15.264], [-11.22, 0.536, -15.293], [-8.748, 4.809, -15.154], [-1.238, 1.005, -15.083], [-13.572, 2.095, -14.87], [-13.624, 4.854, -14.704], [-18.461, 2.379, -14.413], [-8.718, 2.049, -14.185], [-3.769, 4.997, -14.282], [-6.833, 5.239, -13.878], [-0.288, 4.92, -13.688], [-11.536, 2.094, -13.589], [-1.966, 2.867, -13.534], [-15.524, 1.896, -13.521], [-10.562, 4.526, -13.416], [-5.76, 2.129, -12.936], [-17.069, 5.465, -12.522], [-13.467, 3.259, -12.389], [-13.373, 0.441, -11.915], [-5.42, 4.905, -12.038], [-17.743, 2.751, -11.815], [-8.309, 4.972, -11.63], [-8.195, 2.255, -11.528], [-0.632, 1.134, -11.692], [-3.488, 0.944, -11.834], [-0.354, 3.873, -11.541], [-10.832, 2.797, -11.126], [-3.221, 3.608, -10.912], [-15.332, 2.774, -10.498], [-11.078, -0.117, -10.221], [-6.2, 3.285, -10.337], [-15.694, -0.011, -10.078], [-17.949, 1.138, -9.87], [-8.994, 1.088, -9.473], [-1.086, 5.031, -9.644], [-5.7, 0.485, -9.632], [-13.511, 0.902, -9.3], [-2.167, 2.831, -7.789], [-2.856, 1.084, -9.362], [-11.577, 4.26, -8.042], [-17.669, 2.684, -7.983], [-13.634, 2.873, -7.935], [-15.73, 4.215, -7.97], [-9.556, 2.844, -7.873], [-5.89, 2.551, -7.757], [-19.681, 4.026, -7.766], [-7.604, 4.28, -7.849], [-4.155, 4.212, -7.889], [-11.706, 0.009, -5.945], [-7.851, -0.015, -5.83], [-3.962, -0.042, -5.863], [-0.031, 0.003, -5.895], [-15.666, 0.012, -5.93], [-13.685, 1.433, -5.941], [-9.759, 1.427, -5.902], [-5.906, 1.313, -5.752], [-2.043, 1.365, -5.869], [-17.651, 1.388, -5.931], [-9.802, 2.772, -3.921], [-5.881, 2.772, -3.921], [-1.96, 2.772, -3.921], [-17.643, 2.772, -3.921], [-13.722, 2.772, -3.921], [-11.762, 4.158, -3.921], [-7.841, 4.158, -3.921], [-3.921, 4.158, -3.921], [0.0, 4.158, -3.921], [-15.682, 4.158, -3.921], [-7.841, 0.0, -1.96], [-3.921, 0.0, -1.96], [0.0, 0.0, -1.96], [-15.682, 0.0, -1.96], [-11.762, 0.0, -1.96], [-9.802, 1.386, -1.96], [-5.881, 1.386, -1.96], [-1.96, 1.386, -1.96], [-17.643, 1.386, -1.96], [-13.722, 1.386, -1.96], [-5.881, 2.772, 0.0], [-1.96, 2.772, 0.0], [-17.643, 2.772, 0.0], [-13.722, 2.772, 0.0], [-9.802, 2.772, 0.0], [-7.841, 4.158, 0.0], [-3.921, 4.158, 0.0], [0.0, 4.158, 0.0], [-15.682, 4.158, 0.0], [-11.762, 4.158, 0.0], [-3.921, 0.0, 1.96], [0.0, 0.0, 1.96], [-15.682, 0.0, 1.96], [-11.762, 0.0, 1.96], [-7.841, 0.0, 1.96], [-5.881, 1.386, 1.96], [-1.96, 1.386, 1.96], [-17.643, 1.386, 1.96], [-13.722, 1.386, 1.96], [-9.802, 1.386, 1.96], [-1.96, 2.772, 3.921], [-17.643, 2.772, 3.921], [-13.722, 2.772, 3.921], [-9.802, 2.772, 3.921], [-5.881, 2.772, 3.921], [-3.921, 4.158, 3.921], [0.0, 4.158, 3.921], [-15.682, 4.158, 3.921], [-11.762, 4.158, 3.921], [-7.841, 4.158, 3.921], [-0.034, -0.048, 5.899], [-15.739, 0.02, 5.874], [-11.737, 0.088, 5.777], [-7.815, 0.018, 5.869], [-3.87, -0.056, 5.916], [-1.948, 1.366, 5.861], [-17.714, 1.394, 5.938], [-13.765, 1.38, 5.844], [-9.755, 1.442, 5.97], [-5.806, 1.366, 5.886], [-11.911, 4.321, 7.704], [-3.716, 4.191, 7.99], [-15.788, 4.178, 7.82], [-7.762, 4.109, 7.788], [-19.76, 4.224, 7.942], [-13.77, 2.788, 7.816], [-17.716, 2.754, 7.954], [-5.688, 2.831, 7.811], [-1.945, 2.498, 7.974], [-9.701, 2.691, 8.104], [-13.119, 0.572, 8.988], [-5.491, 1.363, 9.709], [-2.32, 5.939, 9.808], [-15.872, 5.07, 10.069], [-7.219, 5.342, 9.742], [-11.719, 2.994, 10.012], [-17.172, 1.657, 10.15], [-11.095, 5.666, 10.507], [-14.328, 2.954, 10.294], [-9.118, 1.578, 10.329], [-19.539, 6.095, 11.108], [-19.544, 3.244, 10.442], [-2.58, 3.145, 10.818], [-5.126, 4.056, 11.041], [-8.909, 4.196, 11.412], [-4.071, 1.324, 11.686], [-13.642, 5.906, 11.583], [-7.051, 1.153, 12.236], [-13.189, 3.066, 12.435], [-2.169, 5.133, 12.86], [-18.349, 4.612, 12.718], [-15.965, 3.142, 12.273], [-11.316, 4.707, 12.855], [-10.656, 1.861, 12.834], [-16.064, 5.889, 12.959], [-1.589, 2.41, 13.098], [-6.906, 3.654, 13.291], [-5.015, 5.329, 13.442], [-4.204, 2.623, 14.067], [-18.623, 1.91, 13.644], [-8.989, 5.062, 14.463], [-13.792, 4.966, 14.461], [-13.813, 2.161, 14.514], [-8.748, 2.316, 14.736], [-6.328, 1.079, 15.029], [-18.907, 5.222, 15.092], [-1.578, 3.78, 15.275], [-11.373, 3.66, 15.152], [-3.816, 5.338, 15.395], [-16.394, 1.299, 15.169], [-1.493, 1.117, 15.734], [-16.538, 3.975, 15.546], [-6.456, 3.885, 16.015], [-11.362, 1.075, 15.781], [-14.644, 1.078, 17.14], [-9.74, 3.821, 17.268], [-4.937, 1.027, 17.437], [-19.498, 3.846, 17.413], [-13.076, 3.817, 17.265], [-8.229, 1.027, 17.25], [-3.246, 3.694, 17.426], [-17.969, 0.982, 17.305], [-11.396, 0.997, 18.765], [-6.53, 3.677, 18.94], [-1.604, 1.066, 18.87], [-16.293, 3.8, 18.688], [-11.465, 3.716, 19.435], [-6.562, 0.923, 19.598], [-1.573, 3.822, 19.567], [-16.248, 1.069, 19.432], [-13.869, 5.164, 19.508], [-8.983, 2.361, 19.574], [-4.054, 5.143, 19.62], [-18.759, 2.384, 19.557], [-13.887, 2.393, 20.122], [-9.02, 5.122, 20.188], [-4.037, 2.357, 20.272], [-18.681, 5.212, 20.237], [-12.208, 5.062, 21.72], [-7.325, 2.238, 21.846], [-2.326, 5.302, 21.826], [-17.105, 2.476, 21.77], [-10.64, 2.278, 21.749], [-5.726, 5.036, 21.83], [-0.713, 2.503, 21.88], [-15.487, 5.184, 21.723]]}}, {"contact_face": "(110)", "contact_strains_percent": [6.8, -2.0], "area_angstrom2": 108.7, "formula": "Ge63Rh25Si64Zr48", "electron_barrier_eV": 0.84, "hole_barrier_eV": 0.19, "interface_energy_J_per_m2": -0.4, "depth_of_the_deepest_atom_whose_bonding_differs_from_the_bulks_angstrom": 3.9, "k_mesh": [6, 2, 1], "largest_force_eV_per_angstrom": 0.118, "relaxation_settled": true, "thickest_mixed_layer_angstrom": 4.3, "contact_atoms": 73, "contact_atoms_over_3.6_angstrom_from_the_semiconductors": 28, "structure_from_the_learned_potential": {"lattice_angstrom": [[0.0, 5.545, 0.0], [-19.603, 0.0, 0.0], [3.766, -2.196, 37.463]], "species": ["Zr", "Zr", "Zr", "Zr", "Rh", "Rh", "Rh", "Rh", "Rh", "Rh", "Rh", "Rh", "Si", "Zr", "Zr", "Si", "Zr", "Si", "Zr", "Ge", "Ge", "Si", "Zr", "Zr", "Zr", "Si", "Si", "Ge", "Ge", "Zr", "Zr", "Ge", "Si", "Zr", "Rh", "Ge", "Si", "Zr", "Zr", "Si", "Si", "Si", "Ge", "Ge", "Si", "Si", "Si", "Ge", "Si", "Ge", "Ge", "Ge", "Ge", "Si", "Si", "Si", "Si", "Si", "Ge", "Ge", "Ge", "Ge", "Ge", "Si", "Si", "Si", "Si", "Si", "Ge", "Ge", "Ge", "Ge", "Ge", "Si", "Si", "Si", "Si", "Si", "Ge", "Ge", "Ge", "Ge", "Ge", "Si", "Si", "Si", "Si", "Si", "Ge", "Ge", "Ge", "Ge", "Ge", "Si", "Si", "Si", "Si", "Si", "Ge", "Ge", "Ge", "Ge", "Ge", "Si", "Si", "Si", "Si", "Si", "Ge", "Ge", "Ge", "Ge", "Ge", "Si", "Si", "Si", "Si", "Si", "Ge", "Ge", "Ge", "Ge", "Ge", "Ge", "Ge", "Si", "Ge", "Si", "Si", "Ge", "Si", "Si", "Si", "Ge", "Ge", "Ge", "Si", "Si", "Si", "Si", "Ge", "Ge", "Ge", "Rh", "Ge", "Ge", "Si", "Ge", "Ge", "Ge", "Si", "Si", "Zr", "Zr", "Zr", "Zr", "Rh", "Rh", "Rh", "Rh", "Rh", "Rh", "Rh", "Si", "Zr", "Zr", "Zr", "Zr", "Zr", "Zr", "Zr", "Zr", "Zr", "Zr", "Zr", "Zr", "Zr", "Zr", "Zr", "Zr", "Rh", "Rh", "Rh", "Rh", "Rh", "Rh", "Rh", "Rh", "Zr", "Zr", "Zr", "Zr", "Zr", "Zr", "Zr", "Zr", "Zr", "Zr", "Zr", "Zr"], "cartesian_positions_angstrom": [[-3.667, 1.498, -15.805], [-13.452, 1.582, -15.411], [-18.473, 4.299, -15.23], [-8.874, 4.296, -15.354], [-6.483, 2.916, -15.096], [-15.714, 5.702, -14.299], [-1.551, 5.635, -14.705], [-1.551, 2.911, -14.736], [-6.425, 5.616, -14.859], [-11.065, 2.905, -14.675], [-15.708, 2.978, -14.259], [-11.04, 5.675, -14.747], [0.347, 1.508, -14.785], [-4.015, 4.27, -14.059], [-13.39, 4.417, -13.556], [-5.179, 1.631, -13.649], [-8.546, 1.516, -13.459], [-14.326, 1.604, -12.827], [-17.564, 1.546, -12.839], [-17.294, 4.315, -12.695], [-7.569, 4.21, -12.965], [-11.671, 1.406, -12.869], [-0.598, 4.156, -12.477], [-2.691, 1.468, -12.517], [-10.354, 4.307, -12.232], [-3.162, 4.245, -11.46], [-15.626, 5.653, -11.36], [-5.212, 2.868, -11.496], [-12.609, 3.052, -11.058], [-5.637, 0.095, -11.512], [-13.048, 0.194, -10.61], [-18.36, 2.941, -10.583], [-8.45, 0.284, -10.958], [-15.44, 2.885, -10.469], [-10.38, 1.746, -10.843], [-1.199, 2.266, -10.2], [-1.273, 5.43, -10.195], [-7.744, 3.024, -10.286], [-18.075, 0.166, -9.928], [-3.601, 0.115, -9.609], [-13.854, 4.086, -8.598], [-5.896, 2.767, -7.878], [-6.674, 6.177, -9.127], [-13.794, 1.69, -8.332], [-11.406, 1.144, -8.816], [-9.842, 2.772, -8.298], [-17.596, 2.525, -8.075], [-16.21, 4.582, -8.078], [-1.793, 2.895, -7.898], [0.16, 4.301, -7.864], [-3.858, 4.107, -7.805], [-7.718, 4.357, -7.806], [-11.543, 4.471, -7.955], [-11.716, 0.052, -5.838], [-7.892, 0.072, -5.816], [-3.898, 0.01, -5.886], [0.058, 0.023, -5.853], [-15.768, -0.059, -5.881], [-13.78, 1.267, -5.874], [-9.79, 1.542, -5.985], [-5.879, 1.399, -5.883], [-1.906, 1.402, -5.952], [-17.626, 1.431, -5.87], [-9.802, 2.772, -3.921], [-5.881, 2.772, -3.921], [-1.96, 2.772, -3.921], [-17.643, 2.772, -3.921], [-13.722, 2.772, -3.921], [-11.762, 4.158, -3.921], [-7.841, 4.158, -3.921], [-3.921, 4.158, -3.921], [0.0, 4.158, -3.921], [-15.682, 4.158, -3.921], [-7.841, 0.0, -1.96], [-3.921, 0.0, -1.96], [0.0, 0.0, -1.96], [-15.682, 0.0, -1.96], [-11.762, 0.0, -1.96], [-9.802, 1.386, -1.96], [-5.881, 1.386, -1.96], [-1.96, 1.386, -1.96], [-17.643, 1.386, -1.96], [-13.722, 1.386, -1.96], [-5.881, 2.772, 0.0], [-1.96, 2.772, 0.0], [-17.643, 2.772, 0.0], [-13.722, 2.772, 0.0], [-9.802, 2.772, 0.0], [-7.841, 4.158, 0.0], [-3.921, 4.158, 0.0], [0.0, 4.158, 0.0], [-15.682, 4.158, 0.0], [-11.762, 4.158, 0.0], [-3.921, 0.0, 1.96], [0.0, 0.0, 1.96], [-15.682, 0.0, 1.96], [-11.762, 0.0, 1.96], [-7.841, 0.0, 1.96], [-5.881, 1.386, 1.96], [-1.96, 1.386, 1.96], [-17.643, 1.386, 1.96], [-13.722, 1.386, 1.96], [-9.802, 1.386, 1.96], [-1.96, 2.772, 3.921], [-17.643, 2.772, 3.921], [-13.722, 2.772, 3.921], [-9.802, 2.772, 3.921], [-5.881, 2.772, 3.921], [-3.921, 4.158, 3.921], [0.0, 4.158, 3.921], [-15.682, 4.158, 3.921], [-11.762, 4.158, 3.921], [-7.841, 4.158, 3.921], [-0.004, 0.02, 5.87], [-15.684, 0.002, 5.879], [-11.751, -0.038, 5.947], [-7.862, -0.004, 5.852], [-3.931, -0.001, 5.898], [-1.972, 1.391, 5.879], [-17.634, 1.39, 5.87], [-13.716, 1.376, 5.903], [-9.816, 1.4, 5.916], [-5.888, 1.405, 5.907], [-0.002, 4.148, 7.792], [-11.738, 4.074, 7.926], [-17.656, 2.797, 7.81], [-15.692, 4.185, 7.852], [-1.943, 2.787, 7.829], [-13.748, 2.791, 7.852], [-3.91, 4.172, 7.875], [-5.917, 2.797, 7.915], [-9.69, 2.61, 8.046], [-7.776, 0.932, 8.808], [-7.854, 4.226, 7.868], [-17.766, 1.306, 9.667], [-1.774, 1.346, 9.733], [-15.694, 0.148, 9.741], [-3.82, 0.122, 9.778], [-12.074, 5.505, 9.852], [-19.583, 5.315, 9.871], [-10.021, 1.168, 10.154], [-13.818, 1.637, 9.935], [-5.617, 1.694, 10.05], [-7.711, 0.652, 11.085], [-10.698, 2.496, 12.111], [-13.037, 4.81, 11.996], [-6.28, 4.823, 12.306], [-15.658, 4.808, 11.946], [-3.787, 4.804, 11.992], [-18.278, 2.131, 11.922], [-8.323, 2.296, 12.533], [-1.251, 2.1, 11.988], [-9.563, 4.992, 13.011], [-5.002, 2.104, 12.749], [-19.541, 4.834, 12.671], [-14.499, 2.079, 12.741], [-2.395, 3.48, 13.538], [-16.964, 3.462, 13.527], [-7.238, 0.737, 14.007], [-2.404, 0.702, 13.601], [-12.198, 3.37, 13.78], [-16.979, 0.689, 13.575], [-7.164, 3.525, 14.084], [-12.107, 0.769, 13.841], [-4.731, 4.905, 14.617], [-14.512, 4.893, 14.553], [-19.485, 2.064, 14.439], [-9.813, 2.067, 14.854], [-3.158, 2.089, 15.79], [-16.192, 2.07, 15.747], [-17.902, 4.843, 15.717], [-1.424, 4.848, 15.749], [-8.258, 4.88, 16.203], [-6.442, 2.066, 16.187], [-11.386, 4.835, 16.121], [-13.008, 2.069, 16.132], [-9.929, 2.096, 17.732], [-4.889, 4.834, 17.632], [-19.44, 2.072, 17.433], [-14.474, 4.869, 17.593], [-12.283, 0.692, 18.628], [-7.285, 3.466, 18.407], [-2.442, 0.667, 17.995], [-16.897, 3.452, 17.975], [-12.283, 3.495, 18.594], [-7.282, 0.708, 18.41], [-2.449, 3.442, 18.006], [-16.902, 0.707, 17.975], [-14.63, 2.097, 19.157], [-9.847, 4.872, 19.04], [-4.755, 2.053, 18.984], [-19.491, 4.843, 18.704], [-11.493, 2.125, 20.817], [-6.388, 4.878, 20.568], [-1.477, 2.052, 20.255], [-16.392, 4.856, 20.187], [-13.172, 4.888, 21.003], [-8.267, 2.106, 20.576], [-3.103, 4.79, 20.299], [-17.981, 2.085, 20.421]]}, "structure_relaxed_in_r2scan": {"lattice_angstrom": [[0.0, 5.545, 0.0], [-19.603, 0.0, 0.0], [4.373, -2.291, 37.347]], "species": ["Zr", "Zr", "Zr", "Zr", "Rh", "Rh", "Rh", "Rh", "Rh", "Rh", "Rh", "Rh", "Si", "Zr", "Zr", "Si", "Zr", "Si", "Zr", "Ge", "Ge", "Si", "Zr", "Zr", "Zr", "Si", "Si", "Ge", "Ge", "Zr", "Zr", "Ge", "Si", "Zr", "Rh", "Ge", "Si", "Zr", "Zr", "Si", "Si", "Si", "Ge", "Ge", "Si", "Si", "Si", "Ge", "Si", "Ge", "Ge", "Ge", "Ge", "Si", "Si", "Si", "Si", "Si", "Ge", "Ge", "Ge", "Ge", "Ge", "Si", "Si", "Si", "Si", "Si", "Ge", "Ge", "Ge", "Ge", "Ge", "Si", "Si", "Si", "Si", "Si", "Ge", "Ge", "Ge", "Ge", "Ge", "Si", "Si", "Si", "Si", "Si", "Ge", "Ge", "Ge", "Ge", "Ge", "Si", "Si", "Si", "Si", "Si", "Ge", "Ge", "Ge", "Ge", "Ge", "Si", "Si", "Si", "Si", "Si", "Ge", "Ge", "Ge", "Ge", "Ge", "Si", "Si", "Si", "Si", "Si", "Ge", "Ge", "Ge", "Ge", "Ge", "Ge", "Ge", "Si", "Ge", "Si", "Si", "Ge", "Si", "Si", "Si", "Ge", "Ge", "Ge", "Si", "Si", "Si", "Si", "Ge", "Ge", "Ge", "Rh", "Ge", "Ge", "Si", "Ge", "Ge", "Ge", "Si", "Si", "Zr", "Zr", "Zr", "Zr", "Rh", "Rh", "Rh", "Rh", "Rh", "Rh", "Rh", "Si", "Zr", "Zr", "Zr", "Zr", "Zr", "Zr", "Zr", "Zr", "Zr", "Zr", "Zr", "Zr", "Zr", "Zr", "Zr", "Zr", "Rh", "Rh", "Rh", "Rh", "Rh", "Rh", "Rh", "Rh", "Zr", "Zr", "Zr", "Zr", "Zr", "Zr", "Zr", "Zr", "Zr", "Zr", "Zr", "Zr"], "cartesian_positions_angstrom": [[-4.198, 1.561, -15.936], [-13.86, 1.64, -15.464], [-18.976, 4.346, -15.243], [-9.307, 4.34, -15.549], [-6.855, 2.972, -15.133], [-16.149, 5.752, -14.348], [-2.128, 5.689, -14.882], [-2.14, 3.012, -14.889], [-6.835, 5.672, -14.914], [-11.549, 2.932, -14.709], [-16.156, 3.043, -14.373], [-11.502, 5.677, -14.822], [-0.381, 1.582, -14.284], [-4.49, 4.332, -14.135], [-13.871, 4.463, -13.566], [-5.575, 1.652, -13.677], [-9.005, 1.56, -13.653], [-14.759, 1.678, -12.876], [-17.851, 1.626, -12.857], [-17.664, 4.388, -12.769], [-8.006, 4.28, -13.083], [-12.099, 1.389, -12.951], [-0.904, 4.32, -12.606], [-3.015, 1.543, -12.596], [-10.736, 4.304, -12.395], [-3.521, 4.367, -11.598], [-15.92, 5.68, -11.407], [-5.47, 2.864, -11.537], [-12.91, 3.14, -11.026], [-6.065, 0.104, -11.556], [-13.333, 0.299, -10.638], [-18.581, 3.108, -10.599], [-8.806, 0.209, -11.12], [-15.662, 2.892, -10.312], [-10.708, 1.708, -11.029], [-1.46, 2.548, -10.3], [-1.591, 5.7, -10.362], [-8.101, 2.96, -10.433], [-18.337, 0.288, -9.941], [-3.869, 0.021, -9.588], [-13.955, 4.154, -8.587], [-5.882, 2.891, -7.668], [-6.149, 6.576, -9.091], [-13.907, 1.68, -8.325], [-11.484, 1.071, -8.894], [-9.945, 2.648, -8.209], [-17.634, 2.332, -8.022], [-16.509, 4.558, -8.09], [-1.767, 2.94, -7.891], [0.247, 4.272, -7.845], [-3.836, 4.115, -7.716], [-7.537, 4.628, -8.177], [-11.612, 4.408, -7.917], [-11.75, 0.036, -5.826], [-7.884, 0.006, -5.934], [-3.901, 0.05, -5.853], [0.073, 0.003, -5.838], [-15.766, -0.112, -5.9], [-13.8, 1.271, -5.874], [-9.803, 1.487, -5.96], [-5.918, 1.387, -5.806], [-1.889, 1.405, -5.966], [-17.6, 1.387, -5.824], [-9.802, 2.772, -3.921], [-5.881, 2.772, -3.921], [-1.96, 2.772, -3.921], [-17.643, 2.772, -3.921], [-13.722, 2.772, -3.921], [-11.762, 4.158, -3.921], [-7.841, 4.158, -3.921], [-3.921, 4.158, -3.921], [0.0, 4.158, -3.921], [-15.682, 4.158, -3.921], [-7.841, 0.0, -1.96], [-3.921, 0.0, -1.96], [0.0, 0.0, -1.96], [-15.682, 0.0, -1.96], [-11.762, 0.0, -1.96], [-9.802, 1.386, -1.96], [-5.881, 1.386, -1.96], [-1.96, 1.386, -1.96], [-17.643, 1.386, -1.96], [-13.722, 1.386, -1.96], [-5.881, 2.772, 0.0], [-1.96, 2.772, 0.0], [-17.643, 2.772, 0.0], [-13.722, 2.772, 0.0], [-9.802, 2.772, 0.0], [-7.841, 4.158, 0.0], [-3.921, 4.158, 0.0], [0.0, 4.158, 0.0], [-15.682, 4.158, 0.0], [-11.762, 4.158, 0.0], [-3.921, 0.0, 1.96], [0.0, 0.0, 1.96], [-15.682, 0.0, 1.96], [-11.762, 0.0, 1.96], [-7.841, 0.0, 1.96], [-5.881, 1.386, 1.96], [-1.96, 1.386, 1.96], [-17.643, 1.386, 1.96], [-13.722, 1.386, 1.96], [-9.802, 1.386, 1.96], [-1.96, 2.772, 3.921], [-17.643, 2.772, 3.921], [-13.722, 2.772, 3.921], [-9.802, 2.772, 3.921], [-5.881, 2.772, 3.921], [-3.921, 4.158, 3.921], [0.0, 4.158, 3.921], [-15.682, 4.158, 3.921], [-11.762, 4.158, 3.921], [-7.841, 4.158, 3.921], [0.002, 0.019, 5.855], [-15.679, 0.005, 5.86], [-11.746, -0.028, 5.928], [-7.855, -0.012, 5.9], [-3.924, 0.001, 5.884], [-1.969, 1.379, 5.863], [-17.629, 1.38, 5.85], [-13.714, 1.371, 5.888], [-9.808, 1.398, 5.911], [-5.885, 1.402, 5.902], [0.006, 4.137, 7.756], [-11.751, 4.078, 7.9], [-17.646, 2.793, 7.77], [-15.689, 4.18, 7.816], [-1.932, 2.774, 7.8], [-13.75, 2.785, 7.823], [-3.896, 4.167, 7.854], [-5.91, 2.801, 7.912], [-9.726, 2.641, 8.019], [-7.731, 1.082, 8.705], [-7.855, 4.241, 7.984], [-17.735, 1.312, 9.629], [-1.74, 1.346, 9.705], [-15.674, 0.138, 9.697], [-3.771, 0.105, 9.756], [-12.089, 5.49, 9.834], [-19.548, 5.317, 9.808], [-10.035, 1.178, 10.101], [-13.809, 1.639, 9.903], [-5.55, 1.704, 10.055], [-7.678, 0.604, 10.966], [-10.733, 2.429, 12.089], [-12.982, 4.802, 11.994], [-6.235, 4.79, 12.27], [-15.634, 4.768, 11.886], [-3.683, 4.76, 11.967], [-18.199, 2.184, 11.865], [-8.32, 2.207, 12.425], [-1.259, 2.109, 11.943], [-9.581, 4.973, 12.945], [-4.949, 2.064, 12.723], [-19.557, 4.843, 12.555], [-14.512, 2.104, 12.638], [-2.32, 3.463, 13.542], [-16.937, 3.471, 13.51], [-7.21, 0.691, 13.923], [-2.347, 0.693, 13.555], [-12.211, 3.334, 13.766], [-16.97, 0.674, 13.507], [-7.202, 3.489, 13.95], [-12.114, 0.832, 13.794], [-4.678, 4.882, 14.577], [-14.478, 4.923, 14.487], [-19.439, 2.052, 14.347], [-9.779, 2.007, 14.782], [-3.203, 2.086, 15.836], [-16.231, 2.05, 15.725], [-17.895, 4.831, 15.695], [-1.408, 4.847, 15.766], [-8.252, 4.862, 16.085], [-6.355, 2.09, 16.084], [-11.363, 4.824, 16.009], [-13.011, 2.04, 16.092], [-9.888, 2.086, 17.573], [-4.815, 4.86, 17.432], [-19.392, 2.066, 17.177], [-14.467, 4.825, 17.509], [-12.223, 0.666, 18.459], [-7.328, 3.48, 18.251], [-2.294, 0.673, 18.032], [-16.811, 3.42, 17.997], [-12.241, 3.468, 18.445], [-7.324, 0.723, 18.226], [-2.298, 3.488, 18.038], [-16.805, 0.652, 17.981], [-14.535, 2.048, 19.13], [-9.845, 4.86, 18.97], [-4.794, 2.068, 18.848], [-19.346, 4.834, 18.544], [-11.381, 2.099, 20.626], [-6.344, 4.863, 20.338], [-1.385, 2.043, 20.044], [-16.184, 4.832, 20.236], [-13.034, 4.87, 20.773], [-8.237, 2.083, 20.392], [-3.279, 4.795, 20.196], [-17.897, 2.05, 20.114]]}}], "notes_on_the_results": {"notes": ["in all of its cells the two crystals have mixed, so the interface isn't abrupt: the barrier there is that of the mixed layer found, and not of the contact's own crystal and face, and the interface energy includes the heat of that reaction, as far as this thin cell and short search let it go", "the search could add or remove atoms at the chemical potentials given, as if from a reservoir, and the interface energy includes what that gained; had the two crystals been their only source, with pure elements left over, the same cells would give −0.30 J/m², or less if those elements reacted in turn"]}, "run_times": ["structure search with the learned potential PET-MAD, 5 runs (154 to 211 atoms): 648 to 1,368 s each on 16 vCPUs (AMD EPYC).", "r²SCAN relaxation in our DFT code (211 atoms): 498 s on 60 vCPUs (AMD EPYC).", "r²SCAN single point in our DFT code (211 atoms): 629 s on 60 vCPUs (AMD EPYC).", "r²SCAN relaxation in our DFT code (200 atoms): 862 s on 16 vCPUs (AMD EPYC).", "r²SCAN single point in our DFT code (200 atoms): 170 s on 60 vCPUs (AMD EPYC)."]}